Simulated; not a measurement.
{"formula": "NiB12H12", "space_group": "C2/c", "property": "band gap and magnetic moments under pressure", "method": {"name": "r²SCAN+rVV10, from cells of slightly less and more volume with the shape and atoms relaxed, at 0 K", "program": "dft", "known_error": "In our tests of r²SCAN on nine mostly stiff crystals without moments, the gap's dE/d ln V was on average 1.0 eV from the measured one and its dE/dP 7 meV per GPa, though a soft crystal's error per GPa can be many times that, and those tests say nothing of a magnet's slopes."}, "notes": ["Its molecules, chains or layers are only weakly bound to one another, so the modulus, and any slope per GPa, is rough.", "The remaining notes are on the crystal's structure and ground state.", "Without a U, the gap in r²SCAN+rVV10 of a compound with moments on an open d shell can be several times too narrow.", "r²SCAN+rVV10 can choose the wrong magnetic order, or give one to a crystal that really has none."], "caution": "Some of these results are doubtful; see the notes after them.", "structure": {"cell": {"a": 6.527, "b": 12.419, "c": 11.524, "beta": 98.49}, "sites": [["Ni", "4e", 0, 0.169, 0.25], ["B", "8f", 0.01, 0.3308, 0.6011], ["B", "8f", 0.0677, 0.4495, 0.8247], ["B", "8f", 0.0674, 0.2121, 0.8247], ["B", "8f", 0.1861, 0.2595, 0.7056], ["B", "8f", 0.1858, 0.4021, 0.7053], ["B", "8f", 0.2207, 0.3309, 0.8399], ["H", "8f", 0.0231, 0.3313, 0.4997], ["H", "8f", 0.1207, 0.4702, 0.3763], ["H", "8f", 0.1195, 0.1315, 0.8761], ["H", "8f", 0.1043, 0.1686, 0.103], ["H", "8f", 0.1611, 0.0525, 0.3232], ["H", "8f", 0.1609, 0.2859, 0.3228]], "relaxed_in": "r²SCAN+rVV10", "starting_structure": "a guess, made by putting other elements into another crystal's structure, and relaxing or resizing it with learned potentials"}, "values": {"gap_slope_with_pressure_meV_per_GPa": -57.7, "gap_slope_with_log_volume_eV": 0.61, "least_direct_gap_slope_with_log_volume_eV": 0.46, "log_moment_slope_with_log_volume": 0.0, "hydrostatic_bulk_modulus_GPa": 10.6}, "ground_state": {"method": "r²SCAN+rVV10", "program": "dft", "energy_above_hull_meV_per_atom": 0, "band_gap_eV": 1.76, "magnetic_order": "ferromagnetic", "kind_of_order_is_decided_in_this_method": false}, "notes_on_the_results": {"notes": ["With 2% less and more volume (steps of 0.02 in ln V), and the shape and atoms relaxed, in the same magnetic order, the pressure changes by +0.23 and −0.19 GPa, which is a bulk modulus of 10.6 GPa. Each 1% of volume changes a by 0.05%, b by 0.42% and c by 0.47%, and the angles too.", "The r²SCAN+rVV10 gap changes by −13 meV when squeezed and by +12 meV when stretched, so dE/d ln V is 0.61 eV and dE/dP is −57.7 meV per GPa.", "The least direct gap changes by −10 meV when squeezed and by +9 meV when stretched, so its dE/d ln V is 0.46 eV and its dE/dP is −43.7 meV per GPa.", "The integral of the spin density's size, which is 0.09 μB per atom, changes by 0.00% when squeezed and by −0.01% when stretched, so d ln m/d ln V is 0.00. The net moment doesn't change.", "In this method a strain lowers the structure's energy, so it is mechanically unstable, and these results are for it with its symmetry kept.", "A slope of under 1 eV in the volume is within the method's error, so even its sign is unsure.", "The remaining notes are on the crystal's structure and ground state.", "The magnetic order is undecided, since the lowest states are too close to rank with confidence."]}, "run_times": {"this_property": ["r²SCAN+rVV10 relaxation in a fixed cell, 9 runs (50 atoms, 96 k-points, spin-polarised): from 17 s (1 step) to 36 s (2 steps) on 16 vCPUs, summing to 3.9 min.", "r²SCAN+rVV10 single point with band energies, 3 runs (50 atoms, 96 k-points, spin-polarised): from 19 s (bands at 54 k-points) to 37 s (bands at 44 k-points) on 16 vCPUs, summing to 77 s.", "Together these used 83 vCPU-minutes."]}}